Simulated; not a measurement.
{"formula": "Cs2NaBi", "space_group": "Cmcm", "property": "effective masses", "method": {"name": "r²SCAN+rVV10 without spin–orbit coupling or phonons, as the bare bands' conductivity masses, averaged over each edge's carriers at 300 K", "program": "The DFT code and BoltzTraP2 26.3.1", "known_error": "In our tests on two lead chalcogenides, of whose gaps spin–orbit coupling takes much, masses without it were about four times the measured ones or more."}, "notes": ["A carrier's mass is the harmonic mean over directions.", "The distance to the next band is the least at one k-point, among the states within 0.1 eV of the edge.", "Spin–orbit coupling splits a degenerate valence top, and can make the holes' density-of-states mass lighter.", "Coordinates of k are in the reciprocal axes of the conventional cell.", "The remaining notes are on the crystal's structure and ground state.", "The ground state's two gaps alone don't show whether spin–orbit coupling has inverted the bands.", "Without spin–orbit coupling, the gap in r²SCAN+rVV10 of a compound of Pb, Bi or Po can be far wider than the real one, as it is in PbTe and Bi₂Te₃.", "With spin–orbit coupling a gap in r²SCAN+rVV10 is usually too narrow, unless the bands are inverted, so it needn't be nearer the real one than the gap without."], "caution": "Some of these results are doubtful; see the notes after them.", "values": {"electron_mass_mₑ": 0.17, "electron_masses_by_direction_mₑ": {"along c": 0.16, "along a": 0.17, "along b": 0.19}, "electron_density_of_states_mass_mₑ": 0.16, "effective_density_of_conduction_states_at_300_K_per_cm3": 1.6e+18, "conduction_bottom_at": "Γ", "distance_to_the_next_conduction_band_eV": 0.81, "hole_mass_mₑ": 3.0, "hole_masses_by_direction_mₑ": {"along c": 2.5, "along a": 2.6, "along b": 4.3}, "hole_density_of_states_mass_mₑ": 7.8, "effective_density_of_valence_states_at_300_K_per_cm3": 5.5e+20, "valence_top_at": "near k = (0.28, 0.04, 0.47)", "distance_to_the_next_valence_band_eV": 0.0}, "structure": {"cell": {"a": 11.753, "b": 9.691, "c": 6.888}, "sites": [["Cs", "8g", 0.1682, 0.3694, 0.25], ["Na", "4a", 0, 0, 0], ["Bi", "4c", 0, 0.7377, 0.25]], "relaxed_in": "r²SCAN+rVV10", "starting_structure": "a calculated one from the Alexandria database"}, "ground_state": {"method": "r²SCAN+rVV10", "program": "dft", "energy_above_hull_meV_per_atom": 14, "magnetic_order": "none"}, "notes_on_the_results": {"notes": ["Spin–orbit coupling, which is left out, takes much of HSE06's gap, so the real masses may be far from these, and even several times lighter.", "Two bands meet at the valence top, to within 5 meV.", "Spin–orbit coupling may invert these bands, which would make these masses false.", "The remaining notes are on the crystal's structure and ground state.", "The crystal lies 14 meV per atom above another structure of this formula, one from OQMD in space group P6_3/mmc."]}, "run_times": {"this_property": ["r²SCAN+rVV10 single point with band energies, 2 runs (8 atoms, 72 k-points): 13 s (bands at 1 k-point) and 26 s (bands at 32 k-points) on 4 vCPUs (Intel Xeon).", "r²SCAN+rVV10 single point with band energies, 5 runs (8 atoms, 72 k-points): from 10 s (bands at 77 k-points) to 26 s (bands at 320 k-points) on 16 vCPUs (Intel Xeon), summing to 90 s.", "BoltzTraP2, band interpolation and Boltzmann transport (8 atoms, 6 bands, 534 irreducible k-points): 13 s on 4 vCPUs (AMD EPYC).", "Together these used 27 vCPU-minutes."]}}